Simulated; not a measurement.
{"material": "NbGe₂ on 6H-SiC(0001)", "family": "contacts to silicon carbide", "design": {"semiconductor": "6H-SiC", "face": "(0001)", "contact": "NbGe2"}, "name": "NbGe₂ on 6H-SiC(0001)", "semiconductor": "6H-SiC", "semiconductor_face": "(0001)", "contact": "NbGe2", "contact_structure": "CrSi₂ type", "contact_space_group": "P6_222", "spin": "none, so any magnetic order is left out", "terminating_element": null, "segregated_element": null, "method": "Periodic cells of alternating semiconductor and contact, each with two interfaces and its own orientation of the contact, which takes the strain. The learned potential PET-MAD chose each cell's endings and arrangement. Our DFT code then relaxed all but the semiconductor's middle in r²SCAN (PAW, 480 eV). A barrier joins r²SCAN's Fermi level to the bulk's HSE06 band edges through the electrostatic potential in that middle, with spin–orbit coupling in the valence edge. It is the named face's, and the interface energy is the mean of that face's and the opposite one's. The interface energy is against the bulk semiconductor and the strained contact, whose strain energy is the learned potential's, at the chemical potentials given, which are in the middle of any range that is left free, and against the pure element for any added atoms. That with no reservoir has each cell at the potentials that favour it least, of those that the two crystals allow. A relaxation has settled once its forces are under 0.12 eV/Å and the next step promises under 0.03 eV, or once they are under 0.35 eV/Å and two steps have gained under 0.03 eV.", "check_against_measurements": {"summary": "This method failed its comparison with measurements on such contacts. Against 8 published barriers of cleanly laid or reacted contacts on bare 6H-SiC, it was 0.39 eV off (root mean square), and 0.18 eV too high on average. Seven more, on oxygen-covered 3C-SiC, were 0.71 eV too low. Over all 15, the difference between two contacts was 0.51 eV off, which is worse than the 0.41 eV of predicting none, and had the right sign in only 12 of 23 pairs that differ by 0.2 eV or more. Most compounds, and interface energies, are unchecked. The calculated gaps are 0.11 to 0.14 eV under the measured ones in Hara's thesis (Kyoto University). So these values are this method's, and aren't known to be a real contact's.", "properties": {}}, "notes": ["on this polar face the barrier is rough, as the potential's slope in the semiconductor's middle is followed in a straight line to the face", "every interface is clean and at 0 K; the search lets the outer 3 to 4 Å of each crystal mix, which for a reactive metal can take up most or all of the contact, as that may be only 11 Å thick", "the search is short and can miss the lowest arrangement, and the barriers have no image lowering or band bending", "the k-mesh is shifted to leave out the zone's centre, so states at a band's very edge aren't sampled; a negative barrier means that the Fermi level lies in the band, and its size is rough", "VASP supplied the band edges' small steps from the k-mesh to the true extrema, and the spin–orbit shift", "the search could add or remove outer atoms, so the element that meets the contact needn't be the one that usually ends this face"], "electron_barrier_eV": 1.06, "hole_barrier_eV": 1.85, "hse06_band_gap_eV": 2.91, "interface_energy_J_per_m2": 2.39, "interface_energy_with_no_reservoir_J_per_m2": 2.53, "values_are": "means over the cells", "cells_without_a_result": 0, "barrier_standard_error_eV": 0.19, "barrier_standard_error_is": "from the 0.27 eV by which such a contact's cells usually scatter", "chemical_potentials_against_the_elements_eV": {"Si": -0.36, "C": -0.36, "Nb": -0.49, "Ge": -0.25}, "cells": [{"contact_face": "(0001)", "contact_strains_percent": [-5.6, -5.6], "area_angstrom2": 57.4, "formula": "C63Ge48Nb22Si63", "electron_barrier_eV": 1.07, "hole_barrier_eV": 1.84, "interface_energy_J_per_m2": 2.4, "rough_electron_barrier_at_the_opposite_face_eV": 1.68, "k_mesh": [4, 4, 1], "largest_force_eV_per_angstrom": 0.109, "relaxation_settled": true, "thickest_mixed_layer_angstrom": 0.0, "contact_atoms": 70, "contact_atoms_over_3.6_angstrom_from_the_semiconductors": 54, "structure_from_the_learned_potential": {"lattice_angstrom": [[-1.538, 7.993, 0.0], [-6.153, -5.329, 0.0], [0.734, -3.14, 41.607]], "species": ["Ge", "Ge", "Ge", "Ge", "Ge", "Ge", "Nb", "Nb", "Nb", "Nb", "Ge", "Ge", "Ge", "Ge", "Ge", "Ge", "C", "C", "C", "C", "C", "C", "C", "Si", "Si", "Si", "Si", "Si", "Si", "Si", "C", "C", "C", "C", "C", "C", "C", "Si", "Si", "Si", "Si", "Si", "Si", "Si", "C", "C", "C", "C", "C", "C", "C", "Si", "Si", "Si", "Si", "Si", "Si", "Si", "C", "C", "C", "C", "C", "C", "C", "Si", "Si", "Si", "Si", "Si", "Si", "Si", "C", "C", "C", "C", "C", "C", "C", "Si", "Si", "Si", "Si", "Si", "Si", "Si", "C", "C", "C", "C", "C", "C", "C", "Si", "Si", "Si", "Si", "Si", "Si", "Si", "C", "C", "C", "C", "C", "C", "C", "Si", "Si", "Si", "Si", "Si", "Si", "Si", "C", "C", "C", "C", "C", "C", "C", "Si", "Si", "Si", "Si", "Si", "Si", "Si", "C", "C", "C", "C", "C", "C", "C", "Si", "Si", "Si", "Si", "Si", "Si", "Si", "Nb", "Ge", "Ge", "Ge", "Ge", "Ge", "Ge", "Nb", "Nb", "Nb", "Nb", "Ge", "Nb", "Ge", "Ge", "Ge", "Ge", "Ge", "Ge", "Ge", "Ge", "Nb", "Nb", "Nb", "Ge", "Ge", "Ge", "Ge", "Ge", "Ge", "Ge", "Ge", "Ge", "Nb", "Nb", "Nb", "Ge", "Ge", "Ge", "Nb", "Nb", "Nb", "Ge", "Ge", "Ge", "Ge", "Ge", "Ge", "Nb", "Nb", "Nb", "Ge", "Ge", "Ge"], "cartesian_positions_angstrom": [[-2.836, 6.66, -14.887], [-6.364, 0.448, -14.884], [-4.328, 2.219, -14.872], [-4.873, 4.89, -14.862], [-1.812, 1.424, -14.637], [-5.85, -2.301, -14.634], [-2.312, 4.001, -14.856], [-6.896, 3.11, -14.857], [-3.83, -0.438, -14.619], [-1.528, 6.218, -12.64], [-1.361, 0.449, -12.388], [-6.302, -1.345, -12.373], [-3.299, 3.91, -12.371], [-5.892, 3.199, -12.369], [-4.866, 0.839, -12.316], [-2.827, -1.74, -12.31], [-1.539, 0.888, -10.41], [-6.157, -1.783, -10.395], [-1.542, 6.222, -10.378], [-3.087, 3.571, -10.384], [-6.136, 3.533, -10.381], [-4.612, 0.869, -10.33], [-3.088, -1.761, -10.318], [-6.146, -3.56, -9.824], [-3.075, 1.781, -9.812], [-1.546, 4.465, -9.78], [-1.519, -0.896, -9.746], [-4.619, -0.895, -9.747], [-6.175, 1.755, -9.749], [-4.624, 4.445, -9.746], [-6.151, -3.555, -7.905], [-3.072, 1.777, -7.897], [-1.54, 4.437, -7.874], [-1.538, -0.883, -7.855], [-4.625, -0.892, -7.857], [-4.617, 4.44, -7.861], [-6.152, 1.776, -7.855], [-1.537, 2.661, -7.256], [-3.08, 0.003, -7.242], [-6.152, -5.324, -7.239], [-3.076, 5.328, -7.236], [-4.621, -2.669, -7.239], [-4.61, 2.661, -7.241], [-6.16, -0.002, -7.232], [-4.618, -2.667, -5.344], [-6.157, -0.001, -5.339], [-3.08, 0.002, -5.345], [-4.613, 2.663, -5.344], [-0.0, 0.003, -5.343], [-1.537, 2.662, -5.353], [-3.077, 5.329, -5.342], [-6.155, -3.553, -4.72], [-1.54, 4.438, -4.722], [-4.616, -0.888, -4.722], [-6.153, 1.777, -4.721], [-1.539, -0.887, -4.722], [-3.075, 1.777, -4.722], [-4.615, 4.44, -4.721], [-6.153, -3.553, -2.831], [-1.538, 4.441, -2.831], [-4.615, -0.888, -2.831], [-6.153, 1.776, -2.831], [-1.538, -0.888, -2.831], [-3.077, 1.776, -2.831], [-4.615, 4.441, -2.831], [-1.538, 0.888, -2.204], [-3.077, 3.553, -2.204], [-6.153, -1.776, -2.204], [-1.538, 6.217, -2.204], [-3.077, -1.776, -2.204], [-4.615, 0.888, -2.204], [-6.153, 3.553, -2.204], [-1.538, 0.888, -0.317], [-3.077, 3.553, -0.317], [-6.153, -1.776, -0.317], [-1.538, 6.217, -0.317], [-3.077, -1.776, -0.317], [-4.615, 0.888, -0.317], [-6.153, 3.553, -0.317], [-4.615, -2.664, 0.314], [-6.153, 0.0, 0.314], [-3.077, 0.0, 0.314], [-4.615, 2.664, 0.314], [0.0, 0.0, 0.314], [-1.538, 2.664, 0.314], [-3.077, 5.329, 0.314], [-4.615, -2.664, 2.206], [-6.153, 0.0, 2.206], [-3.077, 0.0, 2.206], [-4.615, 2.664, 2.206], [0.0, 0.0, 2.206], [-1.538, 2.664, 2.206], [-3.077, 5.329, 2.206], [-1.538, 0.888, 2.831], [-3.077, 3.553, 2.831], [-6.153, -1.776, 2.831], [-1.538, 6.217, 2.831], [-3.077, -1.776, 2.831], [-4.615, 0.888, 2.831], [-6.153, 3.553, 2.831], [-1.538, 0.888, 4.718], [-3.075, 3.557, 4.725], [-6.156, -1.776, 4.722], [-1.537, 6.219, 4.722], [-3.079, -1.775, 4.726], [-4.615, 0.887, 4.722], [-6.15, 3.55, 4.726], [-6.152, -3.554, 5.341], [-1.536, 4.448, 5.35], [-4.622, -0.888, 5.348], [-6.151, 1.772, 5.352], [-1.538, -0.888, 5.343], [-3.077, 1.778, 5.337], [-4.614, 4.442, 5.354], [-3.078, 1.777, 7.221], [-6.152, -3.554, 7.228], [-1.536, -0.886, 7.233], [-4.614, 4.443, 7.25], [-4.629, -0.89, 7.25], [-1.535, 4.456, 7.252], [-6.147, 1.771, 7.258], [-1.54, 2.667, 7.832], [-3.079, -0.001, 7.837], [-7.69, 2.667, 7.858], [-4.619, -2.672, 7.878], [-4.604, 2.668, 7.878], [-3.082, 5.34, 7.886], [-6.154, 0.003, 7.896], [-1.552, 2.67, 9.712], [-3.081, -0.008, 9.721], [-6.15, -5.317, 9.756], [-4.63, -2.675, 9.779], [-4.593, 2.662, 9.776], [-3.08, 5.349, 9.789], [-6.156, 0.004, 9.884], [-3.042, 1.739, 10.373], [-6.209, -3.544, 10.383], [-1.572, 4.415, 10.384], [-4.584, -0.906, 10.383], [-6.143, 1.825, 10.4], [-1.538, -0.843, 10.407], [-4.617, 4.441, 10.487], [-6.152, -0.019, 12.576], [-5.639, -2.74, 12.766], [-2.117, 3.586, 12.783], [-4.084, 1.767, 12.775], [-3.61, -0.965, 12.778], [-6.646, 2.648, 12.812], [-2.592, 6.201, 12.816], [-1.566, 0.843, 12.856], [-4.632, 4.418, 13.091], [-0.791, 3.096, 15.131], [-5.414, 2.17, 15.187], [-4.91, -0.492, 15.069], [-2.324, -1.356, 15.19], [-1.291, 5.77, 15.128], [-2.851, 1.325, 15.132], [-0.265, 0.383, 15.172], [-4.421, -3.108, 15.253], [-3.32, 3.936, 15.25], [-3.389, -2.238, 17.498], [-6.46, 1.305, 17.499], [-1.838, 2.194, 17.484], [-5.413, -4.027, 17.519], [-2.33, 4.859, 17.517], [-3.87, 0.415, 17.484], [-4.353, 3.07, 17.504], [-5.9, -1.362, 17.485], [-1.273, -0.481, 17.497], [-6.706, 2.614, 19.824], [-2.09, 3.504, 19.823], [-3.632, -0.932, 19.813], [-2.565, 6.211, 19.827], [-4.101, 1.764, 19.816], [-5.645, -2.669, 19.825], [-4.638, 4.414, 19.815], [-6.176, -0.027, 19.826], [-1.56, 0.861, 19.821], [-3.349, 3.943, 22.145], [-4.89, -0.511, 22.125], [-0.274, 0.386, 22.152], [-2.33, -1.362, 22.137], [-5.407, 2.193, 22.137], [-0.792, 3.079, 22.155], [-4.387, -3.115, 22.146], [-1.307, 5.771, 22.156], [-2.844, 1.339, 22.127], [-3.362, -2.26, 24.5], [-6.463, 1.318, 24.469], [-1.852, 2.198, 24.466], [-5.396, -4.031, 24.479], [-2.343, 4.864, 24.479], [-3.87, 0.417, 24.396], [-4.374, 3.089, 24.504], [-5.883, -1.369, 24.466], [-1.271, -0.487, 24.468]]}, "structure_relaxed_in_r2scan": {"lattice_angstrom": [[-1.538, 7.993, 0.0], [-6.153, -5.329, 0.0], [0.76, -3.126, 41.618]], "species": ["Ge", "Ge", "Ge", "Ge", "Ge", "Ge", "Nb", "Nb", "Nb", "Nb", "Ge", "Ge", "Ge", "Ge", "Ge", "Ge", "C", "C", "C", "C", "C", "C", "C", "Si", "Si", "Si", "Si", "Si", "Si", "Si", "C", "C", "C", "C", "C", "C", "C", "Si", "Si", "Si", "Si", "Si", "Si", "Si", "C", "C", "C", "C", "C", "C", "C", "Si", "Si", "Si", "Si", "Si", "Si", "Si", "C", "C", "C", "C", "C", "C", "C", "Si", "Si", "Si", "Si", "Si", "Si", "Si", "C", "C", "C", "C", "C", "C", "C", "Si", "Si", "Si", "Si", "Si", "Si", "Si", "C", "C", "C", "C", "C", "C", "C", "Si", "Si", "Si", "Si", "Si", "Si", "Si", "C", "C", "C", "C", "C", "C", "C", "Si", "Si", "Si", "Si", "Si", "Si", "Si", "C", "C", "C", "C", "C", "C", "C", "Si", "Si", "Si", "Si", "Si", "Si", "Si", "C", "C", "C", "C", "C", "C", "C", "Si", "Si", "Si", "Si", "Si", "Si", "Si", "Nb", "Ge", "Ge", "Ge", "Ge", "Ge", "Ge", "Nb", "Nb", "Nb", "Nb", "Ge", "Nb", "Ge", "Ge", "Ge", "Ge", "Ge", "Ge", "Ge", "Ge", "Nb", "Nb", "Nb", "Ge", "Ge", "Ge", "Ge", "Ge", "Ge", "Ge", "Ge", "Ge", "Nb", "Nb", "Nb", "Ge", "Ge", "Ge", "Nb", "Nb", "Nb", "Ge", "Ge", "Ge", "Ge", "Ge", "Ge", "Nb", "Nb", "Nb", "Ge", "Ge", "Ge"], "cartesian_positions_angstrom": [[-2.901, 6.653, -14.867], [-6.381, 0.428, -14.872], [-4.371, 2.231, -14.857], [-4.908, 4.856, -14.856], [-1.86, 1.413, -14.624], [-5.89, -2.315, -14.624], [-2.335, 3.999, -14.845], [-6.949, 3.087, -14.806], [-3.87, -0.456, -14.379], [-1.552, 6.206, -12.684], [-1.367, 0.44, -12.368], [-6.291, -1.322, -12.356], [-3.308, 3.875, -12.358], [-5.887, 3.238, -12.349], [-4.849, 0.883, -12.271], [-2.847, -1.772, -12.265], [-1.537, 0.895, -10.404], [-6.14, -1.778, -10.393], [-1.535, 6.228, -10.388], [-3.075, 3.578, -10.378], [-6.134, 3.534, -10.371], [-4.611, 0.876, -10.317], [-3.076, -1.761, -10.306], [-6.137, -3.557, -9.82], [-3.071, 1.79, -9.798], [-1.536, 4.474, -9.778], [-1.506, -0.896, -9.744], [-4.606, -0.889, -9.735], [-6.174, 1.757, -9.74], [-4.614, 4.445, -9.733], [-6.148, -3.554, -7.901], [-3.068, 1.781, -7.89], [-1.532, 4.44, -7.874], [-1.533, -0.879, -7.855], [-4.62, -0.892, -7.852], [-4.612, 4.44, -7.854], [-6.15, 1.777, -7.851], [-1.531, 2.664, -7.255], [-3.074, 0.006, -7.243], [-6.147, -5.322, -7.238], [-3.069, 5.331, -7.238], [-4.617, -2.668, -7.238], [-4.607, 2.66, -7.239], [-6.155, 0.0, -7.23], [-4.616, -2.666, -5.343], [-6.154, 0.0, -5.337], [-3.076, 0.002, -5.345], [-4.609, 2.664, -5.342], [0.003, 0.005, -5.342], [-1.534, 2.664, -5.352], [-3.074, 5.33, -5.343], [-6.153, -3.552, -4.72], [-1.537, 4.44, -4.721], [-4.615, -0.888, -4.722], [-6.151, 1.778, -4.721], [-1.536, -0.886, -4.723], [-3.072, 1.777, -4.722], [-4.613, 4.441, -4.722], [-6.153, -3.553, -2.831], [-1.538, 4.441, -2.831], [-4.615, -0.888, -2.831], [-6.153, 1.776, -2.831], [-1.538, -0.888, -2.831], [-3.077, 1.776, -2.831], [-4.615, 4.441, -2.831], [-1.538, 0.888, -2.204], [-3.077, 3.553, -2.204], [-6.153, -1.776, -2.204], [-1.538, 6.217, -2.204], [-3.077, -1.776, -2.204], [-4.615, 0.888, -2.204], [-6.153, 3.553, -2.204], [-1.538, 0.888, -0.317], [-3.077, 3.553, -0.317], [-6.153, -1.776, -0.317], [-1.538, 6.217, -0.317], [-3.077, -1.776, -0.317], [-4.615, 0.888, -0.317], [-6.153, 3.553, -0.317], [-4.615, -2.664, 0.314], [-6.153, 0.0, 0.314], [-3.077, 0.0, 0.314], [-4.615, 2.664, 0.314], [0.0, 0.0, 0.314], [-1.538, 2.664, 0.314], [-3.077, 5.329, 0.314], [-4.615, -2.664, 2.206], [-6.153, 0.0, 2.206], [-3.077, 0.0, 2.206], [-4.615, 2.664, 2.206], [0.0, 0.0, 2.206], [-1.538, 2.664, 2.206], [-3.077, 5.329, 2.206], [-1.538, 0.888, 2.831], [-3.077, 3.553, 2.831], [-6.153, -1.776, 2.831], [-1.538, 6.217, 2.831], [-3.077, -1.776, 2.831], [-4.615, 0.888, 2.831], [-6.153, 3.553, 2.831], [-1.535, 0.887, 4.717], [-3.072, 3.558, 4.722], [-6.154, -1.778, 4.719], [-1.532, 6.221, 4.72], [-3.077, -1.777, 4.727], [-4.613, 0.885, 4.72], [-6.145, 3.549, 4.725], [-6.147, -3.556, 5.338], [-1.534, 4.45, 5.345], [-4.621, -0.891, 5.345], [-6.145, 1.773, 5.352], [-1.534, -0.89, 5.343], [-3.075, 1.778, 5.335], [-4.609, 4.44, 5.357], [-3.072, 1.778, 7.213], [-6.144, -3.557, 7.221], [-1.531, -0.89, 7.23], [-4.607, 4.439, 7.254], [-4.624, -0.894, 7.24], [-1.533, 4.456, 7.241], [-6.141, 1.772, 7.259], [-1.532, 2.668, 7.821], [-3.075, -0.001, 7.826], [-7.686, 2.667, 7.861], [-4.613, -2.675, 7.88], [-4.592, 2.661, 7.891], [-3.076, 5.338, 7.894], [-6.149, -0.0, 7.883], [-1.539, 2.679, 9.682], [-3.08, -0.014, 9.69], [-6.139, -5.311, 9.759], [-4.626, -2.68, 9.777], [-4.567, 2.65, 9.799], [-3.076, 5.356, 9.803], [-6.153, 0.006, 9.869], [-2.996, 1.719, 10.388], [-6.21, -3.527, 10.39], [-1.572, 4.41, 10.374], [-4.574, -0.907, 10.364], [-6.136, 1.828, 10.404], [-1.543, -0.828, 10.423], [-4.613, 4.44, 10.524], [-6.176, -0.026, 12.528], [-5.705, -2.712, 12.747], [-2.155, 3.587, 12.787], [-4.107, 1.7, 12.817], [-3.581, -1.028, 12.692], [-6.609, 2.654, 12.83], [-2.61, 6.196, 12.856], [-1.61, 0.834, 12.853], [-4.646, 4.412, 13.148], [-0.807, 3.086, 15.139], [-5.426, 2.205, 15.238], [-4.924, -0.484, 15.051], [-2.343, -1.37, 15.228], [-1.305, 5.775, 15.149], [-2.864, 1.321, 15.143], [-0.289, 0.383, 15.162], [-4.432, -3.098, 15.28], [-3.332, 3.946, 15.286], [-3.403, -2.237, 17.518], [-6.469, 1.299, 17.527], [-1.844, 2.2, 17.484], [-5.422, -4.032, 17.55], [-2.337, 4.868, 17.561], [-3.883, 0.412, 17.541], [-4.362, 3.07, 17.528], [-5.91, -1.355, 17.481], [-1.289, -0.473, 17.518], [-6.72, 2.616, 19.84], [-2.095, 3.504, 19.848], [-3.645, -0.938, 19.835], [-2.582, 6.212, 19.84], [-4.12, 1.767, 19.831], [-5.67, -2.67, 19.84], [-4.652, 4.413, 19.83], [-6.187, -0.027, 19.85], [-1.579, 0.853, 19.849], [-3.367, 3.946, 22.171], [-4.91, -0.51, 22.143], [-0.288, 0.397, 22.182], [-2.345, -1.354, 22.141], [-5.417, 2.19, 22.139], [-0.804, 3.082, 22.186], [-4.395, -3.113, 22.169], [-1.321, 5.766, 22.188], [-2.855, 1.345, 22.142], [-3.366, -2.256, 24.524], [-6.467, 1.315, 24.501], [-1.863, 2.203, 24.509], [-5.41, -4.041, 24.504], [-2.351, 4.875, 24.508], [-3.881, 0.416, 24.38], [-4.395, 3.091, 24.521], [-5.898, -1.363, 24.518], [-1.292, -0.486, 24.491]]}}, {"contact_face": "(0001)", "contact_strains_percent": [-5.6, -5.6], "area_angstrom2": 57.4, "formula": "C63Ge36Nb16Si63", "electron_barrier_eV": 1.06, "hole_barrier_eV": 1.85, "interface_energy_J_per_m2": 2.39, "rough_electron_barrier_at_the_opposite_face_eV": 1.67, "k_mesh": [4, 4, 1], "largest_force_eV_per_angstrom": 0.096, "relaxation_settled": true, "thickest_mixed_layer_angstrom": 0.0, "contact_atoms": 52, "contact_atoms_over_3.6_angstrom_from_the_semiconductors": 36, "structure_from_the_learned_potential": {"lattice_angstrom": [[-1.538, -7.993, 0.0], [6.153, -5.329, 0.0], [2.323, -0.421, 36.944]], "species": ["Ge", "Ge", "Ge", "Ge", "Nb", "Nb", "Nb", "Ge", "Ge", "Nb", "Ge", "Ge", "Ge", "Ge", "Ge", "Ge", "C", "C", "C", "C", "C", "C", "C", "Si", "Si", "Si", "Si", "Si", "Si", "Si", "C", "C", "C", "C", "C", "C", "C", "Si", "Si", "Si", "Si", "Si", "Si", "Si", "C", "C", "C", "C", "C", "C", "C", "Si", "Si", "Si", "Si", "Si", "Si", "Si", "C", "C", "C", "C", "C", "C", "C", "Si", "Si", "Si", "Si", "Si", "Si", "Si", "C", "C", "C", "C", "C", "C", "C", "Si", "Si", "Si", "Si", "Si", "Si", "Si", "C", "C", "C", "C", "C", "C", "C", "Si", "Si", "Si", "Si", "Si", "Si", "Si", "C", "C", "C", "C", "C", "C", "C", "Si", "Si", "Si", "Si", "Si", "Si", "Si", "C", "C", "C", "C", "C", "C", "C", "Si", "Si", "Si", "Si", "Si", "Si", "Si", "C", "C", "C", "C", "C", "C", "C", "Si", "Si", "Si", "Si", "Si", "Si", "Si", "Nb", "Ge", "Ge", "Ge", "Ge", "Ge", "Ge", "Nb", "Nb", "Nb", "Nb", "Nb", "Ge", "Ge", "Ge", "Ge", "Ge", "Ge", "Nb", "Nb", "Nb", "Ge", "Ge", "Ge", "Ge", "Ge", "Ge", "Ge", "Ge", "Ge", "Nb", "Nb", "Nb", "Ge", "Ge", "Ge"], "cartesian_positions_angstrom": [[3.292, -10.226, -14.902], [-0.248, -3.983, -14.895], [1.802, -5.792, -14.817], [1.246, -8.418, -14.82], [3.836, -7.538, -14.814], [-0.794, -6.671, -14.819], [2.291, -3.107, -14.668], [0.305, -1.285, -14.633], [4.283, -4.931, -14.629], [4.603, -9.77, -12.649], [-0.221, -2.189, -12.372], [3.259, -12.028, -12.361], [1.809, -9.833, -12.351], [1.258, -4.394, -12.342], [0.228, -6.763, -12.347], [2.807, -7.445, -12.343], [-0.009, -1.774, -10.408], [4.623, -4.45, -10.393], [4.615, -9.768, -10.381], [0.008, -7.085, -10.367], [3.059, -7.126, -10.363], [1.531, -9.788, -10.35], [1.548, -4.426, -10.336], [-0.004, -8.878, -9.816], [4.604, -6.223, -9.811], [4.622, -11.52, -9.772], [3.078, -3.558, -9.76], [-0.022, -3.563, -9.752], [3.094, -8.907, -9.752], [1.546, -6.209, -9.741], [-0.006, -8.881, -7.902], [4.611, -6.219, -7.899], [4.615, -11.548, -7.87], [3.084, -3.557, -7.867], [0.0, -3.547, -7.86], [1.539, -6.214, -7.858], [3.072, -8.884, -7.858], [6.15, -5.332, -7.254], [1.541, -2.661, -7.246], [1.532, -7.997, -7.243], [4.611, -7.991, -7.24], [3.081, -5.331, -7.236], [-0.003, -5.327, -7.234], [3.079, -10.66, -7.233], [3.078, -10.659, -5.34], [1.533, -7.995, -5.345], [-0.002, -5.328, -5.34], [4.613, -7.991, -5.344], [3.078, -5.33, -5.341], [1.54, -2.663, -5.347], [-0.002, -0.003, -5.352], [3.077, -3.552, -4.721], [-0.002, -8.882, -4.722], [4.615, -11.549, -4.721], [3.075, -8.881, -4.722], [1.537, -6.218, -4.721], [-0.0, -3.551, -4.722], [4.616, -6.218, -4.72], [3.077, -3.553, -2.831], [0.0, -8.882, -2.831], [4.615, -11.546, -2.831], [3.077, -8.882, -2.831], [1.538, -6.217, -2.831], [0.0, -3.553, -2.831], [4.615, -6.217, -2.831], [1.538, -4.441, -2.204], [0.0, -1.776, -2.204], [4.615, -4.441, -2.204], [1.538, -9.77, -2.204], [0.0, -7.105, -2.204], [4.615, -9.77, -2.204], [3.077, -7.105, -2.204], [1.538, -4.441, -0.317], [0.0, -1.776, -0.317], [4.615, -4.441, -0.317], [1.538, -9.77, -0.317], [0.0, -7.105, -0.317], [4.615, -9.77, -0.317], [3.077, -7.105, -0.317], [3.077, -10.658, 0.314], [1.538, -7.993, 0.314], [0.0, -5.329, 0.314], [4.615, -7.993, 0.314], [3.077, -5.329, 0.314], [1.538, -2.664, 0.314], [0.0, 0.0, 0.314], [3.077, -10.658, 2.206], [1.538, -7.993, 2.206], [0.0, -5.329, 2.206], [4.615, -7.993, 2.206], [3.077, -5.329, 2.206], [1.538, -2.664, 2.206], [0.0, 0.0, 2.206], [1.538, -4.441, 2.831], [0.0, -1.776, 2.831], [4.615, -4.441, 2.831], [1.538, -9.77, 2.831], [0.0, -7.105, 2.831], [4.615, -9.77, 2.831], [3.077, -7.105, 2.831], [1.537, -4.442, 4.723], [-0.001, -1.773, 4.726], [4.614, -4.437, 4.722], [1.535, -9.772, 4.725], [0.004, -7.105, 4.726], [4.615, -9.769, 4.718], [3.078, -7.102, 4.722], [3.072, -3.557, 5.35], [-0.0, -8.881, 5.355], [4.617, -11.546, 5.342], [3.075, -8.88, 5.337], [1.543, -6.217, 5.353], [0.0, -3.552, 5.343], [4.613, -6.21, 5.35], [3.078, -8.878, 7.221], [4.617, -11.544, 7.229], [0.001, -3.553, 7.233], [0.0, -8.881, 7.251], [4.611, -6.202, 7.251], [3.067, -3.56, 7.252], [1.548, -6.219, 7.258], [3.074, -10.654, 7.833], [4.618, -7.988, 7.838], [0.0, -5.33, 7.856], [1.544, -8.003, 7.878], [-1.533, -7.983, 7.879], [3.075, -5.327, 7.896], [1.528, -2.663, 7.884], [3.063, -10.645, 9.712], [4.625, -7.983, 9.724], [-0.008, -5.338, 9.754], [1.551, -8.01, 9.776], [-1.537, -7.973, 9.78], [1.521, -2.67, 9.786], [3.072, -5.331, 9.884], [3.128, -8.888, 10.374], [4.579, -11.497, 10.384], [4.649, -6.233, 10.386], [3.083, -3.512, 10.385], [1.5, -6.25, 10.4], [-0.033, -3.576, 10.405], [-0.002, -8.88, 10.486], [3.086, -5.328, 12.577], [4.155, -12.408, 12.766], [1.989, -10.621, 12.783], [2.564, -8.012, 12.784], [5.174, -7.056, 12.785], [0.523, -6.232, 12.811], [1.018, -3.524, 12.81], [4.624, -9.735, 12.859], [0.002, -8.863, 13.088], [3.065, -11.536, 15.129], [1.551, -7.061, 15.188], [-0.005, -2.649, 15.188], [4.082, -6.208, 15.082], [2.066, -4.409, 15.128], [3.593, -8.824, 15.14], [-0.515, -5.335, 15.176], [1.046, -9.79, 15.245], [-1.047, -7.93, 15.25], [5.377, -5.749, 17.508], [0.766, -4.86, 17.513], [2.312, -9.302, 17.505], [3.318, -3.957, 17.486], [4.845, -8.39, 17.486], [0.23, -7.516, 17.511], [2.845, -6.657, 17.491], [4.37, -11.102, 17.484], [1.31, -2.215, 17.509], [0.48, -6.214, 19.82], [2.045, -10.648, 19.867], [5.107, -7.089, 19.823], [3.075, -5.302, 19.788], [4.619, -9.747, 19.779], [0.003, -8.858, 19.844], [4.116, -12.4, 19.873], [1.064, -3.508, 19.825], [2.592, -7.962, 19.824]]}, "structure_relaxed_in_r2scan": {"lattice_angstrom": [[-1.538, -7.993, 0.0], [6.153, -5.329, 0.0], [2.301, -0.411, 36.981]], "species": ["Ge", "Ge", "Ge", "Ge", "Nb", "Nb", "Nb", "Ge", "Ge", "Nb", "Ge", "Ge", "Ge", "Ge", "Ge", "Ge", "C", "C", "C", "C", "C", "C", "C", "Si", "Si", "Si", "Si", "Si", "Si", "Si", "C", "C", "C", "C", "C", "C", "C", "Si", "Si", "Si", "Si", "Si", "Si", "Si", "C", "C", "C", "C", "C", "C", "C", "Si", "Si", "Si", "Si", "Si", "Si", "Si", "C", "C", "C", "C", "C", "C", "C", "Si", "Si", "Si", "Si", "Si", "Si", "Si", "C", "C", "C", "C", "C", "C", "C", "Si", "Si", "Si", "Si", "Si", "Si", "Si", "C", "C", "C", "C", "C", "C", "C", "Si", "Si", "Si", "Si", "Si", "Si", "Si", "C", "C", "C", "C", "C", "C", "C", "Si", "Si", "Si", "Si", "Si", "Si", "Si", "C", "C", "C", "C", "C", "C", "C", "Si", "Si", "Si", "Si", "Si", "Si", "Si", "C", "C", "C", "C", "C", "C", "C", "Si", "Si", "Si", "Si", "Si", "Si", "Si", "Nb", "Ge", "Ge", "Ge", "Ge", "Ge", "Ge", "Nb", "Nb", "Nb", "Nb", "Nb", "Ge", "Ge", "Ge", "Ge", "Ge", "Ge", "Nb", "Nb", "Nb", "Ge", "Ge", "Ge", "Ge", "Ge", "Ge", "Ge", "Ge", "Ge", "Nb", "Nb", "Nb", "Ge", "Ge", "Ge"], "cartesian_positions_angstrom": [[3.305, -10.245, -14.896], [-0.205, -3.969, -14.894], [1.817, -5.8, -14.815], [1.275, -8.414, -14.822], [3.855, -7.591, -14.796], [-0.75, -6.621, -14.83], [2.315, -3.112, -14.473], [0.322, -1.246, -14.62], [4.314, -4.964, -14.615], [4.618, -9.764, -12.694], [-0.149, -2.203, -12.346], [3.214, -11.995, -12.331], [1.781, -9.772, -12.304], [1.298, -4.437, -12.297], [0.194, -6.741, -12.348], [2.843, -7.454, -12.339], [-0.002, -1.769, -10.394], [4.611, -4.444, -10.382], [4.611, -9.761, -10.39], [0.001, -7.081, -10.378], [3.058, -7.123, -10.371], [1.532, -9.784, -10.331], [1.543, -4.423, -10.323], [-0.003, -8.869, -9.8], [4.601, -6.222, -9.812], [4.618, -11.512, -9.771], [3.07, -3.552, -9.74], [-0.03, -3.563, -9.748], [3.097, -8.902, -9.745], [1.54, -6.21, -9.74], [-0.006, -8.878, -7.891], [4.61, -6.22, -7.897], [4.612, -11.548, -7.869], [3.082, -3.557, -7.855], [-0.002, -3.547, -7.858], [1.536, -6.217, -7.857], [3.073, -8.884, -7.854], [6.148, -5.331, -7.254], [1.538, -2.659, -7.244], [1.532, -7.997, -7.242], [4.61, -7.99, -7.24], [3.08, -5.333, -7.239], [-0.005, -5.328, -7.237], [3.078, -10.66, -7.231], [3.078, -10.658, -5.338], [1.534, -7.995, -5.345], [-0.002, -5.329, -5.342], [4.613, -7.99, -5.343], [3.077, -5.331, -5.343], [1.539, -2.663, -5.346], [-0.003, -0.002, -5.35], [3.076, -3.553, -4.721], [-0.003, -8.882, -4.722], [4.614, -11.548, -4.721], [3.075, -8.881, -4.721], [1.537, -6.218, -4.722], [-0.001, -3.551, -4.722], [4.615, -6.217, -4.72], [3.077, -3.553, -2.831], [0.0, -8.882, -2.831], [4.615, -11.546, -2.831], [3.077, -8.882, -2.831], [1.538, -6.217, -2.831], [0.0, -3.553, -2.831], [4.615, -6.217, -2.831], [1.538, -4.441, -2.204], [0.0, -1.776, -2.204], [4.615, -4.441, -2.204], [1.538, -9.77, -2.204], [0.0, -7.105, -2.204], [4.615, -9.77, -2.204], [3.077, -7.105, -2.204], [1.538, -4.441, -0.317], [0.0, -1.776, -0.317], [4.615, -4.441, -0.317], [1.538, -9.77, -0.317], [0.0, -7.105, -0.317], [4.615, -9.77, -0.317], [3.077, -7.105, -0.317], [3.077, -10.658, 0.314], [1.538, -7.993, 0.314], [0.0, -5.329, 0.314], [4.615, -7.993, 0.314], [3.077, -5.329, 0.314], [1.538, -2.664, 0.314], [0.0, 0.0, 0.314], [3.077, -10.658, 2.206], [1.538, -7.993, 2.206], [0.0, -5.329, 2.206], [4.615, -7.993, 2.206], [3.077, -5.329, 2.206], [1.538, -2.664, 2.206], [0.0, 0.0, 2.206], [1.538, -4.441, 2.831], [0.0, -1.776, 2.831], [4.615, -4.441, 2.831], [1.538, -9.77, 2.831], [0.0, -7.105, 2.831], [4.615, -9.77, 2.831], [3.077, -7.105, 2.831], [1.536, -4.447, 4.72], [-0.002, -1.775, 4.726], [4.614, -4.438, 4.72], [1.534, -9.775, 4.722], [0.004, -7.109, 4.725], [4.616, -9.771, 4.718], [3.078, -7.104, 4.72], [3.069, -3.559, 5.345], [-0.0, -8.885, 5.356], [4.619, -11.548, 5.34], [3.074, -8.883, 5.334], [1.542, -6.221, 5.351], [0.001, -3.555, 5.344], [4.612, -6.21, 5.345], [3.073, -8.884, 7.211], [4.62, -11.551, 7.224], [0.001, -3.557, 7.233], [-0.001, -8.887, 7.252], [4.61, -6.206, 7.242], [3.062, -3.562, 7.242], [1.544, -6.224, 7.256], [3.074, -10.662, 7.822], [4.611, -7.994, 7.83], [-0.003, -5.334, 7.863], [1.545, -8.01, 7.885], [-1.534, -7.99, 7.882], [3.074, -5.329, 7.883], [1.527, -2.667, 7.894], [3.063, -10.657, 9.684], [4.617, -7.984, 9.698], [-0.01, -5.348, 9.766], [1.564, -8.024, 9.783], [-1.538, -7.979, 9.779], [1.512, -2.673, 9.804], [3.066, -5.324, 9.867], [3.148, -8.911, 10.387], [4.561, -11.512, 10.392], [4.64, -6.24, 10.371], [3.087, -3.499, 10.376], [1.506, -6.262, 10.406], [-0.052, -3.571, 10.415], [-0.001, -8.877, 10.527], [3.086, -5.336, 12.538], [4.15, -12.392, 12.74], [1.982, -10.612, 12.755], [2.554, -7.979, 12.778], [5.239, -7.075, 12.72], [0.528, -6.248, 12.842], [1.021, -3.519, 12.859], [4.653, -9.72, 12.874], [0.007, -8.851, 13.15], [3.067, -11.514, 15.127], [1.551, -7.074, 15.248], [0.003, -2.624, 15.24], [4.096, -6.193, 15.041], [2.066, -4.41, 15.147], [3.584, -8.824, 15.119], [-0.504, -5.314, 15.191], [1.047, -9.771, 15.294], [-1.059, -7.916, 15.283], [5.388, -5.752, 17.547], [0.772, -4.852, 17.554], [2.316, -9.285, 17.532], [3.333, -3.951, 17.503], [4.851, -8.387, 17.511], [0.24, -7.498, 17.547], [2.858, -6.637, 17.511], [4.358, -11.097, 17.51], [1.305, -2.213, 17.551], [0.484, -6.2, 19.852], [2.049, -10.631, 19.911], [5.116, -7.086, 19.86], [3.094, -5.286, 19.815], [4.61, -9.744, 19.811], [0.005, -8.848, 19.878], [4.117, -12.398, 19.912], [1.065, -3.504, 19.863], [2.591, -7.949, 19.846]]}}], "notes_on_the_results": {"notes": ["the search could add or remove atoms at the chemical potentials given, as if from a reservoir, and the interface energy includes what that gained; had the two crystals been their only source, with pure elements left over, the same cells would give 2.53 J/m², or less if those elements reacted in turn"]}, "run_times": ["structure search with the learned potential PET-MAD, 2 runs (178 to 196 atoms): 852 to 933 s each on 16 vCPUs (AMD EPYC).", "r²SCAN relaxation in our DFT code, 2 runs (178 to 196 atoms): 166 to 333 s each on 16 vCPUs (AMD EPYC, Intel Xeon).", "r²SCAN single point in our DFT code (196 atoms): 1,345 s on 16 vCPUs (Intel Xeon).", "r²SCAN single point in our DFT code (178 atoms): 293 s on 16 vCPUs (Intel Xeon)."]}